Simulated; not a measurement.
{"formula": "TaSe2", "space_group": "C2/m", "property": "spin–orbit splittings at the band edges", "method": {"name": "r²SCAN with spin–orbit coupling", "program": "dft", "known_error": "In our tests on 11 semiconductors with no atom heavier than tellurium, r²SCAN's split-off energies were typically 5% under the measured ones (in Carrier and Wei, arXiv:cond-mat/0403409), while its gaps are usually too narrow, and its spin splittings have had only one test against measurement (Sakano et al., arXiv:1205.3005)."}, "notes": ["The bands, and so the gap, were made self-consistent with spin–orbit coupling, with no atom moved.", "The crystal has an inversion, which with time reversal keeps every level twofold, so no band's spins are split.", "Coordinates of k are in the reciprocal axes of the conventional cell."], "caution": "The crystal's structure or ground state is in some doubt; see the notes after the results.", "values": {"r²SCAN_gap_without_the_coupling_eV": 0.28, "r²SCAN_gap_with_the_coupling_eV": 0.3, "valence_top_at": "near k = (1, 0.29, −0.49)", "conduction_bottom_at": "near k = (1, 0.43, −0.5)", "valence_spin_splitting_meV": 0, "valence_spin_splitting_coefficient_α_eV_Å": 0, "conduction_spin_splitting_meV": 0, "conduction_spin_splitting_coefficient_α_eV_Å": 0}, "measured": ["Measured on TaSe2 (P63/mmc): band gap 0 eV (a metal, no gap).", "Measured on Se2Ta (phase not stated): band gap 0 eV (a metal, no gap).", "Measured on TaSe2 (2H, P63/mmc): band gap 0 eV (a metal, no gap)."], "structure": {"cell": {"a": 12.292, "b": 3.403, "c": 6.768, "beta": 110.12}, "sites": [["Ta", "4i", 0.1224, 0, 0.0529], ["Se", "4i", 0.216, 0, 0.7544], ["Se", "4i", 0.4759, 0, 0.7588]], "relaxed_in": "r²SCAN+rVV10", "starting_structure": "a calculated one from the Alexandria database"}, "ground_state": {"method": "r²SCAN+rVV10", "program": "dft", "energy_above_hull_meV_per_atom": 56, "magnetic_order": "none"}, "notes_on_the_results": {"notes": ["Without the coupling, neither edge is a threefold level that lies clear of the other bands, so no split-off energy is given.", "The remaining notes are on the crystal's structure and ground state.", "The crystal lies 56 meV per atom above another structure of this formula, a measured one (COD 2310532) in space group P6_3/mmc.", "In r²SCAN+rVV10, a gap as narrow as this crystal's is often half the real one, or less."]}, "run_times": {"this_property": ["r²SCAN single point, 2 runs (6 atoms): 7 s (80 k-points) and 23 s (288 k-points) on 4 vCPUs (Intel Xeon).", "r²SCAN single point with band energies (6 atoms, 200 k-points, bands at 241 k-points): 9 s on 16 vCPUs (Intel Xeon).", "r²SCAN single point with band energies, 2 runs (6 atoms, 200 k-points): 15 s (bands at 15 k-points) and 20 s (bands at 31 k-points) on 4 vCPUs (Intel Xeon).", "r²SCAN+SOC single point with band energies (6 atoms, 108 k-points, with a search for the band edges over many further k-points): 12 s on 16 vCPUs (Intel Xeon).", "Together these used 9.9 vCPU-minutes."]}}